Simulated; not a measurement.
{"material": "amorphous Si₁₀Ge₆Te₄₉Se₃₅", "nominal_atomic_percent": {"Ge": 6.0, "Se": 35.0, "Si": 10.0, "Te": 49.0}, "how_its_cells_were_made": "A learned potential (a NEP) cooled 6 melts of about 100 atoms (starting temperature 1200 K) at 0.7 K/ps, under 0.3 GPa, and another, PET-MAD, annealed them. VASP, in r²SCAN+rVV10 without spin, then relaxed each glass's atoms and volume at 0 K. The melts were cooled under a load, which was chosen to bring six trial glasses near their measured densities. So fast a quench leaves more disorder than a real glass has, and the composition may really crystallise or unmix.", "caution": "Some of these results are doubtful; see the notes after them.", "cells": 6, "density": {"method": "The volume that VASP's r²SCAN+rVV10 gave after the learned potential's quench.", "known_error": "It was about 4% under the measured density in 32 chalcogenide glasses and films.", "g_per_cm3": 4.78}, "thermal_conductivity": {"method": "Calculated by the harmonic theory of Allen and Feldman, in r²SCAN+rVV10 without spin, by our plane-wave PAW DFT code. That relaxed each cell's atoms again at its volume, to 0.003 eV/Å, and found its force constants by perturbation theory, at 300 eV and Γ. They were interpolated to 4×4×4 wavevectors, with the long-ranged forces of the Born charges. Those forces are left out in cells 1, 2, 3 and 6, and the levels there are smeared by 0.05 eV. A mode's diffusivity sums its couplings to the others by the heat flux, and we gave that sum's delta function a Gaussian's standard deviation of 0.32 to 0.33 meV, which is four spacings of the lower half of the modes. The modes have Bose–Einstein statistics, and the structure is frozen at every temperature. Anharmonicity, the long free paths of sound waves, any electrons' heat and a film's interfaces are left out.", "known_error": "It usually reads low, and it failed its check on changes. For about 35 chalcogenide glasses and films at room temperature, it gave a median of about 0.75 of the measured value, and 0.6 to 1.15 for eight in ten. Most bulk selenides read about 0.7, as did Ge₂Sb₂Te₅, the best-measured film, while one laboratory's films and two Te-rich glasses mostly read high. It followed the changes among bulk Ge–Ga–Se glasses, but among like tellurides it did worse than assuming none. Other temperatures are unchecked, and many such glasses soften or crystallise below 600 K.", "numerical_tests": "In tests on about ten chalcogenide cells, another k-point moved the value at 300 K by up to 4%, and the recommended 500 eV by about 1% at most. Leaving out the Born charges' forces lowered it by 2 to 6%. VASP's force constants, with our own sum, gave 7% more in one cell. Twice the atoms moved GeSe₂'s by −1 ± 3%.", "cautions": ["Some of these results are doubtful; see the notes after them."], "at_300_k_w_per_m_k": 0.122, "its_standard_error_over_the_cells": 0.004, "by_cell_at_300_k_w_per_m_k": {"1": 0.13, "2": 0.124, "3": 0.121, "4": 0.106, "5": 0.131, "6": 0.117}, "thermal_diffusivity_at_300_k_mm2_per_s": 0.105, "by_temperature_w_per_m_k": {"100 K": 0.114, "150 K": 0.118, "200 K": 0.12, "250 K": 0.121, "300 K": 0.122, "400 K": 0.122, "500 K": 0.122, "600 K": 0.123}, "notes_on_the_results": {"cautions": ["In cells 1, 2 and 5, some interpolated modes away from Γ are imaginary, and are left out.", "In cell 2, halving or doubling the Gaussian changes the value at 100 K by 10%.", "Cell 2: Its response to a field was very uneven, or off by over 10% by the program's estimate, so it was run again without the field."]}}, "minimum_thermal_conductivity": {"method": "Cahill and Pohl's formula, for comparison, with the speeds of sound from Voigt's averages of VASP's r²SCAN+rVV10 elastic constants. For those a learned potential proposed how the ions follow a strain.", "known_error": "It reads high. For about 35 chalcogenides, the value at 300 K was a median 1.3 times the measured one, and 1.1 to 2.1 for eight in ten. Such cells' Young's moduli average about 14% under the measured ones, so the speeds are probably a little low.", "longitudinal_and_transverse_speeds_km_per_s": [2.12, 1.14], "at_300_k_w_per_m_k": 0.23, "at_high_temperature_w_per_m_k": 0.23}, "thermodynamics": {"method": "Our harmonic sums over the same r²SCAN+rVV10 modes of our DFT code, at constant volume.", "known_error": "They weren't checked against measurements. They leave out anharmonicity, expansion, the glass transition and the configurational entropy.", "heat_capacity_j_per_g_k": {"100 K": 0.187, "150 K": 0.214, "200 K": 0.229, "250 K": 0.237, "300 K": 0.242, "400 K": 0.248, "500 K": 0.251, "600 K": 0.252}, "vibrational_entropy_at_300_k_j_per_k_and_mole_of_atoms": 44.7, "zero_point_energy_mev_per_atom": 25.4}, "vibrations": {"method": "Our sums over the same harmonic r²SCAN+rVV10 modes and Allen–Feldman diffusivities of our DFT code, with the cells pooled. A participation ratio is 1 where all atoms share a mode's energy equally.", "known_error": "They weren't checked against measurements. In four cells of various glasses, VASP's wavenumbers agreed within about 5 cm⁻¹ (root mean square). So small a cell describes the lowest band poorly, and overstates a localised mode's participation ratio.", "columns": ["per cent of the modes", "their mean diffusivity in mm²/s", "per cent of the conductivity at 300 K", "their mean participation ratio at Γ", "per cent of the infrared intensity at Γ, by the Born charges of cells 4 and 5"], "by_wavenumber_per_cm": {"0 to 50": [22.1, 0.258, 57.4, 0.41, 2.7], "50 to 100": [28.9, 0.114, 33.0, 0.37, 10.5], "100 to 150": [15.0, 0.039, 5.8, 0.19, 9.0], "150 to 200": [13.2, 0.016, 2.1, 0.1, 8.3], "200 to 250": [6.7, 0.008, 0.5, 0.06, 6.6], "250 to 300": [4.1, 0.005, 0.2, 0.05, 11.4], "300 to 350": [1.0, 0.001, 0.0, 0.03, 0.5], "350 to 400": [3.1, 0.026, 0.6, 0.05, 29.1], "400 to 450": [4.0, 0.015, 0.4, 0.05, 16.4], "450 to 500": [2.1, 0.006, 0.1, 0.04, 5.5], "500 to 550": [0.1, 0.004, 0.0, 0.04, 0.1]}}, "notes_on_the_results": {"caution": ["Some or all of this glass's cells have partly unmixed, into domains about as wide as a cell. So the values can depend on the cell's size, and needn't be a uniform glass's. "]}, "run_times": ["r²SCAN+rVV10 relaxation, perturbation theory and Allen–Feldman sums in our DFT code, 4 runs (100 atoms): 2,412 to 2,935 s each on 16 vCPUs (AMD EPYC).", "r²SCAN+rVV10 relaxation, perturbation theory with a field and Allen–Feldman sums in our DFT code, 3 runs (100 atoms): 2,129 to 2,849 s each on 16 vCPUs (AMD EPYC)."]}